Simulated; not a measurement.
{"fragment": "SiCl4", "formula": "SiCl4", "covered_by": "CH3*, 6 in the cell, or 4.8 a nm²", "face": "tetragonal WSi₂(112)", "about": "Part of a network of reactions for the thermal atomic layer deposition of WSi2 on itself. The slab was cut from the crystal at rev-vdW-DF2's lattice (a = 3.226, c = 7.858 Å), and is 8.4 Å thick, with its lowest 57% of atoms held and Si outermost. In rev-vdW-DF2 it had the lowest surface energy of 19 endings of 9 low-index faces that aren't polar, each in its smallest cell, at chemical potentials midway between those of the film's equilibria with its two neighbouring solids. In rev-vdW-DF2's tests of this slab with Cl, CO and an adatom, a finer k-mesh than the energies' moved an energy of adsorption by up to 0.005 eV (0.3%), a wider cell (where the site was the same) by 0.04 eV (2.4%), and more held layers by 0.09 eV (5.5%), where the percentages are of those energies' mean size. Its outer atoms shift off their symmetric places, in patterns that lie within 0.02 eV a cell of one another. The film is taken to be this form of the crystal, though it may grow in another, or be amorphous.", "method": "Plane-wave PAW DFT in our DFT code. rev-vdW-DF2 made the structures and vibrations, from starts that learned potentials proposed, and r²SCAN+rVV10, optB88-vdW and RPBE are single points on those structures. optB88-vdW is close kin to rev-vdW-DF2, so their agreement shows little. RPBE has no dispersion, so it binds large fragments too weakly, to the slab and to each other. A star marks what is adsorbed. Energies are electronic, with no zero-point energy unless they say so. PET-MAD ran with D3 dispersion. The slab is W24Si60, with its lowest 48 atoms held, in a cell of 1.24 nm² by 30 Å, with a dipole correction. Its k-mesh is 2×2 shifted for structures and 3×3 for energies, which are extrapolated from a Gaussian smearing of 0.2 eV. Each energy had a search for lower electronic states. rev-vdW-DF2's also tested for a magnet, and the other methods have spin only where it found one. In a bond or a structure the slab's atoms are marked (s) and the layer's (l), and z is from the slab's highest atom under the layer alone. Atoms count as bonded within 1.22 times the sum of their covalent radii plus 0.1 Å, and hollows of different stacking aren't told apart. Wavenumbers are with the slab held still, so by the reduced mass the stretch of a bond to one of its atoms is too low, by up to about half where that atom is much the lighter. The layer is held still too, so the stretch of a heavy atom's bond to one of its light atoms can be several times too low. The layer's copies are spectators, and whatever the equation names is added to them. Every structure has that same count, which stay whole on the slab but are arranged anew, and its energy is taken against the layer alone, as its own search arranged it, which needn't be the lowest way. What is added can squeeze the spectators into the rest of a small cell, which can cost more than on a wide face at this coverage. Only a metal atom that is added, bare or in a complex, may bond to spectators, and not if one of its ligands is their like. Any other bond to one counts as another species, and so as another step. Whether such a layer would form, or last at a process's temperature, isn't tested here.", "the_layer_alone_in_rev-vdW-DF2": {"copies_by_their_bonds": {"C to 1 Si": 6}}, "known_errors": ["Against 9 binding energies of H, O and small molecules on Ru, Rh and Ir, derived from measurements, the mean absolute error was 0.33 eV (29% of the mean size) in rev-vdW-DF2, 0.49 (43%) in r²SCAN+rVV10, 0.33 (29%) in optB88-vdW and 0.29 (25%) in RPBE. In rev-vdW-DF2, all of them were too strong. RPBE's error is mostly that of NH₃ and two alkanes, which it binds too weakly or not at all. In rev-vdW-DF2, 7 differences between them of over 0.2 eV (0.61 on average) were 25% off, and 100% had the right sign. So rev-vdW-DF2 missed our pass mark (0.2 eV and 25%, with differences under 50% off and 85% right in sign). Trends between faces are barely tested. No measured case had a halogen, a precursor or a large ligand, or was on Mo or a compound.", "That check is of clean faces. Among spectators only two values were checked, water's binding among O on Ru and CO's barrier to burning among O on Rh (with 0.44 of a layer, against the measured 0.5), and the mean absolute error was 0.18 eV (20% of the mean size) in rev-vdW-DF2, 0.33 (37%) in r²SCAN+rVV10, 0.18 (21%) in optB88-vdW and 0.27 (30%) in RPBE. These are too few for a pass.", "A lower arrangement may exist. A fragment that is no step's reactant has seldom had such a start.", "Of 161 random states and tops on covered faces, a search twice as long from another seed found one lower by over 0.1 eV for 29 (18%), by 1.12 eV at most, and only a higher one for 25. It found one for 1 of the 2 that had none.", "In 14 random cases with no spin in the narrower cells, VASP's r²SCAN+rVV10 gave the saddles' heights over their two ends within 0.008 eV of this program's on average (1.0% of their mean size), and 0.04 eV at worst."], "search": "The learned potential PET-MAD relaxed 56 starts, and then 32 changes to the lowest. The starts brought the free molecule down onto the layer or into a hole in it, or took its poses from the clean face, so a lower form may lie behind a barrier. Another learned potential relaxed the lowest again. DFT relaxed 5 of the proposed structures.", "reaction": "SiCl4(g) → SiCl4*", "its_energy_eV": {"covered": {"rev-vdW-DF2": -0.25, "r²SCAN+rVV10": -0.27, "optB88-vdW": -0.36, "RPBE": 0.14, "range": "0.50 eV, 196% of their mean size (0.11 eV without RPBE)", "signs": "differ, but only by RPBE's"}, "clean": {"rev-vdW-DF2": -0.41, "r²SCAN+rVV10": -0.43, "optB88-vdW": -0.52, "RPBE": 0.23}}, "rise_from_the_clean_face_eV": {"rev-vdW-DF2": 0.16, "r²SCAN+rVV10": 0.15, "optB88-vdW": 0.16, "RPBE": -0.09, "range": "0.25 eV, 179% of their mean size (0.01 eV without RPBE)", "signs": "differ, but only by RPBE's"}, "in_rev-vdW-DF2": {"bonded": "it lies clear of the slab", "bonded_on_the_clean_face": "no bond to the slab", "bonds_to_the_slab_Å": "none, and the nearest contact is 4.85 Å", "own_bonds_Å": {"Cl1–Si2": 2.04, "Si2–Cl3": 2.04, "Si2–Cl4": 2.04, "Si2–Cl5": 2.04}, "bader_charge_e": -0.0, "bader_charges_e": {"Cl1": -0.72, "Si2": 2.87, "Cl3": -0.72, "Cl4": -0.72, "Cl5": -0.72}, "work_function_eV": {"the_layer_alone": 4.12, "with_it": 4.09}, "wavenumbers_cm-1": "8 14 22 26 31 39 139 141 206 207 209 396 583 587 593", "to_the_nearest_spectators_Å": ["Cl1–H(l) 3.03", "Cl3–H(l) 3.09", "Cl1–H(l) 3.10"], "structure_Å": "Cl1 0.00 0.00 4.87; Si2 -1.70 -0.94 5.49; Cl3 -2.20 -2.40 4.16; Cl4 -3.22 0.41 5.61; Cl5 -1.38 -1.77 7.32; H(l) -1.48 0.45 2.27; H(l) -2.73 -4.79 2.27; H(l) 0.56 -1.60 2.28"}, "run_times": ["a search for a fragment's layers with the learned potential PET-MAD (156 atoms): 7,983 s on 16 vCPUs (AMD EPYC).", "anneals by molecular dynamics, and relaxations with a learned potential, and not DFT (108 atoms): 103 s on one shared H100.", "relaxations with a learned potential, and not DFT, 2 runs (108 to 113 atoms): 1 to 2 s each on one shared H100.", "rev-vdW-DF2 relaxation of a slab in our DFT code, 6 runs (108 to 113 atoms): 119 to 748 s each on 16 vCPUs (AMD EPYC, Intel Xeon).", "rev-vdW-DF2 single point on a slab in our DFT code, with a search for lower electronic states, 4 runs (108 to 113 atoms): 25 to 459 s each on 16 vCPUs (AMD EPYC, Intel Xeon).", "a search for a fragment's poses with the learned potential PET-MAD (89 atoms): 364 s on 16 vCPUs (AMD EPYC).", "a search for a fragment's poses among spectators with the learned potential PET-MAD (113 atoms): 316 s on 16 vCPUs (Intel Xeon).", "r²SCAN+rVV10 single point on a slab in our DFT code, with a search for lower electronic states, 2 runs (108 to 113 atoms): 154 to 475 s each on 16 vCPUs (AMD EPYC, Intel Xeon).", "optB88-vdW single point on a slab in our DFT code, with a search for lower electronic states, 2 runs (108 to 113 atoms): 44 to 52 s each on 16 vCPUs (AMD EPYC).", "RPBE single point on a slab in our DFT code, with a search for lower electronic states, 2 runs (108 to 113 atoms): 62 to 70 s each on 16 vCPUs (AMD EPYC, Intel Xeon).", "rev-vdW-DF2 force constants of an adsorbate by finite differences in our DFT code (113 atoms): 1,152 s on 16 vCPUs (Intel Xeon)."]}